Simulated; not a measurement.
{"formula": "NiZr4(PO4)6", "space_group": "Pc", "property": "orbital make-up of the electronic states", "method": {"name": "r²SCAN+U (U = 2.4 eV on Ni), with Löwdin's projections of the states", "program": "our DFT code", "known_error": "In our tests on eleven compounds of Cr to Ni, VASP's U, which acts on other orbitals than our DFT code's, gave the d states 1 to 9 points more of the valence edge, in one made the lowest empty state another band's, and moved the d states' centre up by up to 0.4 eV and the anion's p down by up to 0.6 in the five where those were compared, while another choice of orbitals often changes a share by 10 to 60% of itself."}, "notes": ["Our DFT code projects the states on free atoms' orbitals, made orthogonal by Löwdin's method, and our own script averages over energy, so counts and shares are approximate.", "A shell's centre is the mean energy of the middle 80% of its filled states, over all its element's atoms, and its marks are the means around their 10% and 90% points. Its count includes its share of the bonds, so a formally empty shell has one too.", "What a shell has below the lowest energy that is counted, as in the 2s bands of N, O and F, is left out, so its count can be short.", "Energies are from the valence-band top, and states are counted down to −12 eV. A shell may have gaps between its marks, so its centre is a mean and needn't be a level. Weight in a distant band can pull a mark far out, and the centre too.", "The U lowers the filled states of the shell that it acts on and raises the empty ones, so these figures depend on its size.", "The shares of the highest filled and the lowest empty state are means over any states that are degenerate with them. Those within 0.3 eV can differ, since a flatter band nearby can outweigh that state.", "The rest of the states lies in shells that aren't named, such as most elements' outer s, or in no orbital, as between the atoms. Most metals' empty p shells aren't projected on, so their neighbours' counts and shares take in part of that weight.", "The remaining notes are on the crystal's structure and ground state.", "In our tests on oxides of divalent Mn or Ni, the gap in r²SCAN with a U was mostly too narrow, by up to 1.8 eV.", "r²SCAN+U can choose the wrong magnetic order, or give one to a crystal that really has none."], "caution": "The crystal's structure or ground state is in some doubt; see the notes after the results.", "structure": {"cell": {"a": 8.905, "b": 8.951, "c": 15.255, "beta": 125.29}, "sites": [["Ni", "2a", 0.0122, 0.0452, 0.0106], ["Zr", "2a", 0.0957, 0.305, 0.5601], ["Zr", "2a", 0.3253, 0.2686, 0.2985], ["Zr", "2a", 0.5824, 0.2227, 0.0582], ["Zr", "2a", 0.8135, 0.223, 0.7816], ["P", "2a", 0.2045, 0.3705, 0.8196], ["P", "2a", 0.4153, -0.0005, 0.1683], ["P", "2a", 0.4954, 0.5003, 0.1848], ["P", "2a", 0.7134, 0.1271, 0.5282], ["P", "2a", 0.9248, 0.3353, 0.0361], ["P", "2a", 0.9858, 0.1421, 0.3251], ["O", "2a", 0.011, 0.2578, 0.4066], ["O", "2a", 0.052, 0.3316, 0.8339], ["O", "2a", 0.0918, 0.2501, 0.1298], ["O", "2a", 0.1438, 0.3214, 0.707], ["O", "2a", 0.156, 0.142, 0.3234], ["O", "2a", 0.2267, 0.0853, 0.6025], ["O", "2a", 0.2349, 0.4599, 0.3297], ["O", "2a", 0.3422, 0.3866, 0.6118], ["O", "2a", 0.3788, 0.286, 0.904], ["O", "2a", 0.417, 0.0959, 0.2509], ["O", "2a", 0.4198, 0.0921, 0.0859], ["O", "2a", 0.449, 0.416, 0.2529], ["O", "2a", 0.5137, 0.3959, 0.1131], ["O", "2a", 0.5621, 0.2354, 0.449], ["O", "2a", 0.5716, 0.1122, 0.7248], ["O", "2a", 0.6465, 0.0335, 0.0062], ["O", "2a", 0.6775, 0.4153, 0.7562], ["O", "2a", 0.7689, 0.3486, 0.0483], ["O", "2a", 0.782, 0.1757, 0.642], ["O", "2a", 0.8102, 0.1696, 0.2147], ["O", "2a", 0.8785, 0.135, 0.5187], ["O", "2a", 0.869, 0.2299, 0.9397], ["O", "2a", 0.9745, 0.5103, 0.5181], ["O", "2a", 0.9671, 0.0145, 0.8652]], "relaxed_in": "r²SCAN+U (U = 2.4 eV on Ni)", "starting_structure": "a calculated one from the Materials Project"}, "values": {"filled_shells": {"Ni 3d": {"electrons_per_atom": 8.2, "centre_eV": -2.87, "lower_mark_eV": -5.3, "upper_mark_eV": -1.1}, "Zr 4d": {"electrons_per_atom": 1.7, "centre_eV": -3.86, "lower_mark_eV": -7.3, "upper_mark_eV": -1.1}, "P 3p": {"electrons_per_atom": 1.0, "centre_eV": -5.02, "lower_mark_eV": -6.1, "upper_mark_eV": -2.3}, "O 2p": {"electrons_per_atom": 5.0, "centre_eV": -2.72, "lower_mark_eV": -6.2, "upper_mark_eV": -0.4}}, "shares_within_0.3_eV_of_the_valence_band_top_percent": {"O 2p": 96, "Ni 3d": 2, "Zr 4d": 1, "the rest": 1}, "shares_within_0.3_eV_of_the_conduction_band_bottom_percent": {"Ni 3d": 88, "O 2p": 7, "Zr 4d": 1, "P 3p": 1, "the rest": 3}, "shares_of_the_highest_filled_state_percent": {"O 2p": 97, "Ni 3d": 1, "Zr 4d": 1, "the rest": 1}, "shares_of_the_lowest_empty_state_percent": {"Ni 3d": 88, "O 2p": 6, "Zr 4d": 2, "P 3p": 1, "the rest": 3}, "other_spins_edge_below_the_valence_band_top_eV": 0.0, "other_spins_edge_above_the_conduction_band_bottom_eV": 1.69, "top_and_bottom_have_opposite_spins": false}, "ground_state": {"method": "r²SCAN+U", "program": "our DFT code", "energy_above_hull_meV_per_atom": 7, "magnetic_order": "ferromagnetic", "kind_of_order_is_decided_in_this_method": false}, "notes_on_the_results": {"notes": ["The remaining notes are on the crystal's structure and ground state.", "The crystal's relaxation moved far from the starting structure.", "The magnetic order is undecided, since the lowest states are too close to rank with confidence. The spins lie 7.7 Å or more apart and hardly couple, so they would be paramagnetic at all but the lowest temperatures."]}, "run_times": {"this_property": ["Our DFT code, r²SCAN+U single point with density of states (70 atoms, 3×3×3 k-mesh, 245-point k-mesh for the density of states, spin-polarised): 24 min on 16 vCPUs (AMD EPYC)."]}}